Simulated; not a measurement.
{"formula": "Y3In3HfSe8", "space_group": "R-3m", "property": "infrared spectrum", "method": {"name": "r²SCAN+rVV10, from the harmonic vibrations at Γ and the Born charges, with the response to a field in r²SCAN", "program": "dft", "known_error": "In our tests of r²SCAN on 200 measured infrared and Raman lines of 41 crystals, half of the frequencies were within 1.6% and nine in ten within 7%, soft ones worst, but no intensity was compared with a measurement."}, "notes": ["By symmetry, the optical modes are 3A1g + 4Eg, seen in Raman spectra alone; 7A2u + 10Eu, seen in infrared spectra alone; and 3A1u + A2g, seen in neither.", "Only a few kinds of bond are examined in naming a mode's motion, so it may also stretch others.", "The lines are at their harmonic, transverse frequencies. Stability away from Γ wasn't calculated. Intensities are areas, averaged over directions and for a mole of the formula as it's written. A relative one has the largest as 100, and is null where symmetry forbids the line. Brackets give the direction of the field that is absorbed. Only the main shares of the kinetic energy are given.", "The values leave out spin–orbit coupling."], "caution": "Some of these results are doubtful; see the notes after them.", "values": {"infrared_active_lines": 17, "strongest_line_cm-1": 159, "its_intensity_km_per_mol": 1522, "total_intensity_km_per_mol": 4974, "highest_polar_longitudinal_frequency_cm-1": 230, "lines": [{"frequency_cm-1": 36, "symmetry": "A1u", "relative_intensity": null, "raman_active": false, "kinetic_energy": "In 96%"}, {"frequency_cm-1": 38, "symmetry": "Eu (⊥ c)", "relative_intensity": 0, "raman_active": false, "kinetic_energy": "In 99%"}, {"frequency_cm-1": 47, "symmetry": "Eu (⊥ c)", "relative_intensity": 5, "raman_active": false, "kinetic_energy": "In 69%"}, {"frequency_cm-1": 50, "symmetry": "A2u (∥ c)", "relative_intensity": 1, "raman_active": false, "kinetic_energy": "In 50%, Se 30%, Hf 15%"}, {"frequency_cm-1": 51, "symmetry": "Eu (⊥ c)", "relative_intensity": 1, "raman_active": false, "kinetic_energy": "In 79%"}, {"frequency_cm-1": 66, "symmetry": "A2u (∥ c)", "relative_intensity": 51, "raman_active": false, "kinetic_energy": "In 74%, Se 24%"}, {"frequency_cm-1": 76, "symmetry": "Eu (⊥ c)", "relative_intensity": 0, "raman_active": false, "kinetic_energy": "Y 42%, Se 33%, In 15%"}, {"frequency_cm-1": 81, "symmetry": "Eu (⊥ c)", "relative_intensity": 3, "raman_active": false, "kinetic_energy": "Se 50%, Y 27%, Hf 20%"}, {"frequency_cm-1": 81, "symmetry": "A2u (∥ c)", "relative_intensity": 7, "raman_active": false, "kinetic_energy": "Hf 34%, In 29%, Y 19%"}, {"frequency_cm-1": 87, "symmetry": "A1u", "relative_intensity": null, "raman_active": false, "kinetic_energy": "Se 50%, Y 46%"}, {"frequency_cm-1": 119, "symmetry": "A2u (∥ c)", "relative_intensity": 0, "raman_active": false, "kinetic_energy": "Se 64%, In 16%"}, {"frequency_cm-1": 124, "symmetry": "Eu (⊥ c)", "relative_intensity": 14, "raman_active": false, "kinetic_energy": "Se 66%, Hf 18%"}, {"frequency_cm-1": 127, "symmetry": "Eu (⊥ c)", "relative_intensity": 92, "raman_active": false, "kinetic_energy": "Se 64%, Y 23%", "motion": "stretches Hf–Se"}, {"frequency_cm-1": 132, "symmetry": "A2g", "relative_intensity": null, "raman_active": false, "kinetic_energy": "Se 100%", "motion": "stretches Y–Se"}, {"frequency_cm-1": 133, "symmetry": "Eg", "relative_intensity": null, "raman_active": true, "kinetic_energy": "Se 100%"}, {"frequency_cm-1": 135, "symmetry": "Eg", "relative_intensity": null, "raman_active": true, "kinetic_energy": "Se 100%"}, {"frequency_cm-1": 143, "symmetry": "Eg", "relative_intensity": null, "raman_active": true, "kinetic_energy": "Se 100%"}, {"frequency_cm-1": 143, "symmetry": "A1g", "relative_intensity": null, "raman_active": true, "kinetic_energy": "Se 100%", "motion": "stretches Y–Se"}, {"frequency_cm-1": 150, "symmetry": "A2u (∥ c)", "relative_intensity": 0, "raman_active": false, "kinetic_energy": "Se 85%", "motion": "stretches Hf–Se"}, {"frequency_cm-1": 151, "symmetry": "A1u", "relative_intensity": null, "raman_active": false, "kinetic_energy": "Y 53%, Se 47%", "motion": "stretches Y–Se"}, {"frequency_cm-1": 159, "symmetry": "Eu (⊥ c)", "relative_intensity": 100, "raman_active": false, "kinetic_energy": "Y 52%, Se 48%", "motion": "stretches Y–Se"}, {"frequency_cm-1": 167, "symmetry": "A1g", "relative_intensity": null, "raman_active": true, "kinetic_energy": "Se 100%"}, {"frequency_cm-1": 169, "symmetry": "Eu (⊥ c)", "relative_intensity": 1, "raman_active": false, "kinetic_energy": "Se 53%, Y 46%", "motion": "stretches Y–Se"}, {"frequency_cm-1": 169, "symmetry": "Eg", "relative_intensity": null, "raman_active": true, "kinetic_energy": "Se 100%", "motion": "stretches Y–Se"}, {"frequency_cm-1": 180, "symmetry": "A1g", "relative_intensity": null, "raman_active": true, "kinetic_energy": "Se 100%", "motion": "stretches Hf–Se"}, {"frequency_cm-1": 190, "symmetry": "Eu (⊥ c)", "relative_intensity": 11, "raman_active": false, "kinetic_energy": "Y 69%, Se 16%", "motion": "stretches Y–Se"}, {"frequency_cm-1": 199, "symmetry": "A2u (∥ c)", "relative_intensity": 4, "raman_active": false, "kinetic_energy": "Y 76%", "motion": "stretches Y–Se"}, {"frequency_cm-1": 210, "symmetry": "A2u (∥ c)", "relative_intensity": 32, "raman_active": false, "kinetic_energy": "Y 69%, Se 22%", "motion": "stretches Y–Se"}]}, "structure": {"cell": {"a": 8.061, "c": 23.005}, "sites": [["Y", "9d", 0.5, 0, 0.5], ["In", "9e", 0.5, 0, 0], ["Hf", "3b", 0, 0, 0.5], ["Se", "6c", 0, 0, 0.2371], ["Se", "18h", 0.1578, 0.8422, 0.5682]], "relaxed_in": "r²SCAN+rVV10", "starting_structure": "a calculated one from the Alexandria database"}, "ground_state": {"method": "r²SCAN+rVV10", "program": "dft", "energy_above_hull_meV_per_atom": 38, "magnetic_order": "none"}, "notes_on_the_results": {"notes": ["The second strongest line, at 127 cm⁻¹, is 92% as strong as the strongest, so a small error could make them change places.", "The Born charges, as means over directions and each element's atoms, are 3.72 for Y, 2.50 for In, 4.53 for Hf and −2.90 for Se. A line's dipole needn't follow from the mean Born charges, since their principal values run from 2.02 to 5.35 for Y and from 1.40 to 4.05 for In.", "The remaining notes are on the crystal's structure and ground state.", "In r²SCAN+rVV10, a gap as narrow as this crystal's is often half the real one, or less."]}, "run_times": {"this_property": ["r²SCAN+rVV10 finite-difference Γ-point phonons with their ground state (15 atoms, 108 k-points): 4.3 min on 16 vCPUs (Intel Xeon).", "r²SCAN DFPT permittivity and Born charges with their ground state (15 atoms, 108 k-points, further k-points of its own for the field's response): 92 s on 16 vCPUs (AMD EPYC).", "Together these used 93 vCPU-minutes."]}}